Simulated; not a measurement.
{"step": "SiH(CH3)3* → Si(CH3)3* + H*", "face": "Ru(0001)", "about": "Part of a network of reactions for the thermal atomic layer deposition of Ru on itself. The slab was cut from the crystal at rev-vdW-DF2's lattice (a = 2.711, c = 4.276 Å), and is 6.4 Å thick, with its lowest 50% of atoms held. In rev-vdW-DF2's tests of this slab with Cl, CO and an adatom, a finer k-mesh than the energies' moved an energy of adsorption by up to 0.01 eV (0.5%), a wider cell (where the site was the same) by 0.01 eV (0.6%), and more held layers by 0.07 eV (3.3%), where the percentages are of those energies' mean size.", "method": "Plane-wave PAW DFT in our DFT code. rev-vdW-DF2 made the structures and vibrations, from starts that learned potentials proposed, and r²SCAN+rVV10, optB88-vdW and RPBE are single points on those structures. optB88-vdW is close kin to rev-vdW-DF2, so their agreement shows little, and RPBE has no dispersion, so it binds large fragments too weakly. A star marks what is adsorbed. Each fragment is alone in its cell on a clean face, where a film that grows is crowded and rough. Energies are electronic, with no zero-point energy unless they say so. The slab is Ru64, with its lowest 32 atoms held, in a cell of 1.02 nm² by 25 Å, with a dipole correction. Its k-mesh is 2×2 shifted for structures and 3×3 shifted for energies, which are extrapolated from a Gaussian smearing of 0.2 eV. Each energy had a search for lower electronic states. rev-vdW-DF2's also tested for a magnet, and the other methods have spin only where it found one. Wavenumbers are with the slab held still, so by the reduced mass the stretch of a bond to one of its atoms is too low, by up to about half where that atom is much the lighter. Reactants and products are each at their lowest found, and apart, from runs that aren't among those timed here. For a metal complex that any cycle doses, a whole silane, H2, O2, O3 and N2O, that is only among the forms in which it lands from the gas. Free molecules and solids were relaxed in rev-vdW-DF2 too, in cells and meshes of their own, and each method has one cutoff for them and the slab. Atoms count as bonded within 1.22 times the sum of their covalent radii plus 0.1 Å, and hollows of different stacking aren't told apart.", "search": "The learned potential PET-MAD began 36 scans and 80 guesses with the bonds half made, and refined the lowest, which it also tried at 24 other places. Another learned potential climbed from 32 copies of the lowest tops. DFT tried 2 of the lowest paths, and a lower one may exist. Moves between sites and conformers are taken to be faster than the step. One calculator jumped between all these structures, which is the likely cause of any warning on its trajectory's energy.", "known_errors": ["Against 15 barriers of small molecules on Ru, Rh, Ir and NiAl, derived from measurements (three are those of functionals that match molecular beams, one of them RPBE), the mean absolute error was 0.41 eV (46% of the mean size) in rev-vdW-DF2, 0.50 (55%) in r²SCAN+rVV10, 0.35 (39%) in optB88-vdW and 0.16 (18%) in RPBE. On average rev-vdW-DF2 put the 7 from the gas 0.56 eV (77%) too low, the 5 splittings on the surface 0.29 eV (31%) too low and the 3 recombinations 0.28 eV (22%) too high. In rev-vdW-DF2, 29 differences between them of over 0.2 eV (0.87 on average) were 58% off, and 86% had the right sign. So rev-vdW-DF2 missed our pass mark (0.2 eV and 25%, with differences under 50% off and 85% right in sign). RPBE met it. Trends between faces are barely tested. No measured case had a halogen, a precursor or a large ligand, or was on Mo or a silicide.", "A random 162 steps were searched again on PET-MAD alone, about three times as hard and from another seed. In rev-vdW-DF2 its top was over 0.1 eV lower (about 14% of a typical barrier) in 24, and that much higher in 11. Only 10 of the lower ones were converged saddles that lead to the products, and those were at most 0.5 eV lower.", "As a test of the program alone, VASP made r²SCAN+rVV10 single points on the same structures for 1099 steps of smaller fragments without spin. Its barriers differed from our DFT code's by a mean 0.004 eV (0.6% of their mean size), and by at most 0.03."], "outcome": "The top is a saddle that was converged on DFT's forces, with a negative curvature along its mode. DFT relaxations from its two sides gave the structures before and after it. Those could stop at 0.05 eV/Å, so either may be a shelf and no true minimum. The saddle's mode hardly changes the reacting Si–H distance, so it's mainly another motion, such as a turn, a slide or an approach to the slab.", "top_above_the_reactants_eV": {"rev-vdW-DF2": 0.14, "r²SCAN+rVV10": 0.17, "optB88-vdW": 0.13, "RPBE": 0.0, "range": "0.17 eV, 155% of their mean size (0.04 eV without RPBE)"}, "top_above_the_free_molecule_eV": {"rev-vdW-DF2": -0.29, "r²SCAN+rVV10": -0.41, "optB88-vdW": -0.38, "RPBE": 0.35, "range": "0.76 eV, 213% of their mean size (0.12 eV without RPBE)", "signs": "differ, but only by RPBE's"}, "reaction_energy_eV": {"rev-vdW-DF2": -1.41, "r²SCAN+rVV10": -1.64, "optB88-vdW": -1.14, "RPBE": -0.78, "range": "0.86 eV, 69% of their mean size (0.50 eV without RPBE)", "signs": "agree"}, "rates": {"about": "By transition-state theory, at kT/h over the highest in free energy of the top and the two sides, with no tunnelling, diffusion or count of equivalent paths. Where two fragments meet, a constant is per site, and is to be multiplied by both coverages. The adsorbate's atoms vibrate harmonically on a rigid slab, with imaginary modes and those under 50 cm⁻¹ raised to that, which understates the entropy of what is loosely bound.", "°C": [200, 300, 400], "forward": {"rev-vdW-DF2_zero_point_change_to_the_top_eV": -0.01, "rev-vdW-DF2_prefactor_over_the_top_at_300_°C_per_s": "6.8e+12", "log10_rate_constant_per_s": {"rev-vdW-DF2": [11.4, 11.7, 11.9], "r²SCAN+rVV10": [11.1, 11.4, 11.7], "optB88-vdW": [11.6, 11.8, 12.0], "RPBE": [12.9, 12.9, 12.9], "range": [1.8, 1.5, 1.2], "range_without_RPBE": [0.5, 0.4, 0.3]}}, "backward": {"rev-vdW-DF2_zero_point_change_to_the_top_eV": 0.06, "rev-vdW-DF2_prefactor_over_the_top_at_300_°C_per_s": "7.5e+14", "log10_rate_constant_per_s": {"rev-vdW-DF2": [-2.3, 0.8, 2.9], "r²SCAN+rVV10": [-5.2, -1.6, 0.9], "optB88-vdW": [0.6, 3.2, 5.0], "RPBE": [5.8, 7.5, 8.6], "range": [11.0, 9.1, 7.7], "range_without_RPBE": [5.8, 4.8, 4.1]}}, "from_the_gas": {"about": "Of an ideal gas that is trapped at every collision, and then either leaves or takes this step, on 15 sites a nm².", "collisions_per_site_and_s_at_10_Pa": [9400.0, 8500.0, 7900.0], "log10_chance_per_collision": {"rev-vdW-DF2": [-0.2, -0.4, -0.5], "r²SCAN+rVV10": [0.0, 0.0, -0.1], "optB88-vdW": [0.0, -0.1, -0.2], "RPBE": [-6.5, -5.7, -5.2], "range": [6.5, 5.7, 5.1], "range_without_RPBE": [0.2, 0.4, 0.4]}}}, "in_rev-vdW-DF2": {"apart": {"SiH(CH3)3*": "no bond to the slab", "Si(CH3)3*": "C to 1 Ru (×2); Si to 3 Ru", "H*": "H to 3 Ru"}, "along_the_path": {"before": {"eV_against_the_top_on_the_structures_mesh": -0.08, "parting_Si5–H6_Å": 1.5, "bonded": "no bond to the slab"}, "top": {"eV_against_the_top_on_the_structures_mesh": 0.0, "parting_Si5–H6_Å": 1.5, "bonded": "no bond to the slab"}, "after": {"eV_against_the_top_on_the_structures_mesh": -1.48, "parting_Si5–H6_Å": 3.02, "bonded": "C to 1 Ru (×2); Si to 3 Ru; H to 3 Ru"}}, "at_the_top": {"bonds_to_the_slab_Å": "none, and the nearest contact is 2.25 Å", "own_bonds_Å": {"C1–Si5": 1.89, "Si5–H6": 1.5, "Si5–C7": 1.89, "Si5–C11": 1.88}, "bader_charge_e": -0.02, "bader_charges_e": {"C1": -0.72, "Si5": 2.75, "C7": -0.69, "C11": -0.7}, "work_function_eV": {"clean": 5.3, "with_it": 4.81}, "largest_move_of_a_slab_atom_Å": 0.02, "wavenumbers_cm-1": "147i 32i 13i 26 32 38 56 162 176 187 206 241 596 605 635 663 686 693 798 806 836 871 882 1183 1229 1241 1335 1384 1395 1403 1412 1414 2111 2733 2900 2940 2966 2975 3004 3012 3019 3020", "structure_Å": "C1 0.00 0.00 3.55; H2 0.12 -0.84 2.85; H3 -0.67 -0.34 4.36; H4 -0.52 0.81 3.01; Si5 1.68 0.56 4.21; H6 1.85 2.03 3.95; C7 3.06 -0.35 3.31; H8 2.93 -1.45 3.34; H9 4.06 -0.10 3.67; H10 3.03 -0.04 2.23; C11 1.81 0.24 6.06; H12 1.70 -0.83 6.27; H13 1.02 0.78 6.61; H14 2.78 0.57 6.45"}}, "notes": ["SiH(CH3)3* is taken as it lands from the gas, with no full bond from its Si to the slab. A form with one may be much lower, and may be the one in which it lands on another face.", "In RPBE the reactant lies above the free molecule at this structure, so that method's rates here mean little."], "doubts": ["Some of these results are doubtful; see the notes after them."], "notes_on_the_results": {"doubts": ["On PET-MAD the molecule broke as it landed in 32 of 112 tries, so it probably also has a faster way to split than this one."]}, "run_times": ["a search for a fragment's poses with the learned potential PET-MAD (78 atoms): 871 s on 16 vCPUs (Intel Xeon).", "a search for a step's saddles with the learned potential PET-MAD (78 atoms): 2,767 s on 16 vCPUs (AMD EPYC).", "rev-vdW-DF2 search for a saddle and its ends in our DFT code, with the learned potential PET-MAD choosing the steps, 2 runs (78 atoms): 482 to 1,432 s each on 16 vCPUs (Intel Xeon).", "rev-vdW-DF2 relaxation of a slab in our DFT code (64 atoms): 29 s on 16 vCPUs (AMD EPYC).", "rev-vdW-DF2 single point on a slab in our DFT code, with a search for lower electronic states, 3 runs (64 to 78 atoms): 18 to 408 s each on 16 vCPUs (AMD EPYC, Intel Xeon).", "r²SCAN+rVV10 single point on a slab in our DFT code, with a search for lower electronic states, 2 runs (64 to 78 atoms): 115 to 142 s each on 16 vCPUs (AMD EPYC).", "optB88-vdW single point on a slab in our DFT code, with a search for lower electronic states, 2 runs (64 to 78 atoms): 35 to 85 s each on 16 vCPUs (AMD EPYC).", "RPBE single point on a slab in our DFT code, with a search for lower electronic states, 2 runs (64 to 78 atoms): 31 to 148 s each on 16 vCPUs (AMD EPYC, Intel Xeon).", "searches for saddles and their ends with a learned potential, and not DFT (78 atoms): 22 s on one shared H100.", "rev-vdW-DF2 force constants of an adsorbate by finite differences in our DFT code, 3 runs (78 atoms): 349 to 1,972 s each on 16 vCPUs (AMD EPYC, Intel Xeon)."]}